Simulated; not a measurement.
{"formula": "BaYCuTeSe2", "space_group": "Cmcm", "property": "relaxed structure and formation energy", "method": {"name": "r²SCAN+rVV10", "program": "dft", "known_error": "On compounds with a large volume per atom in our tests, it missed measured formation enthalpies by 0.06 eV per atom and volumes by 1.7% on average. Its competing phases and elements may have used any of our builds. Put on one zero, their energies agreed within 0.13 meV per atom in nine of ten, but about one magnetic run in fifty ended in another state."}, "notes": ["A learned potential took the relaxation's first steps, and DFT finished it. No distortion of lower symmetry was looked for, except any that an order of spins or orbitals brings, so the crystal may be unstable against one.", "The values with spin–orbit coupling rest on a further run, with no atom moved. All the others leave it out.", "The hull is built from a list of measured and predicted phases of these elements, in the same method. Most of those were relaxed by a learned potential and then loosely by DFT, which in a few left the potential's cell as it was.", "In our tests the cohesive energies of 22 transition metals missed by 0.4 eV per atom on average, and a compound carries its elements' errors in proportion.", "Our list of phases has no other structure of this formula, so none was compared.", "r²SCAN+rVV10 puts Cu's and Ag's filled d levels too high, so such a compound's gap is typically 0.6 to 1.1 eV too narrow, and can close."], "caution": "Some of these results are doubtful; see the notes after them.", "values": {"formation_energy_eV_per_atom": -1.699, "energy_above_hull_meV_per_atom": 33, "cohesive_energy_eV_per_atom": 4.8, "band_gap_eV": 0.97, "gap_is_direct": false, "least_direct_gap_eV": 1.12, "density_g_per_cm3": 5.68, "volume_Å3_per_atom": 28.04, "magnetic_order": "none", "formation_energy_with_spin_orbit_eV_per_atom": -1.695, "band_gap_with_spin_orbit_eV": 0.88, "least_direct_gap_with_spin_orbit_eV": 1.03, "dimensions_of_bonding": 3, "is_polar": false, "nearest_neighbours_Å": {"Cu–Se": 2.46, "Cu–Te": 2.63, "Y–Se": 2.89, "Ba–Se": 3.29}, "neighbours": {"Ba": "6 Se (4 at 3.29 and 2 at 4.08 Å), 2 Te at 3.42 Å and 2 Cu at 3.59 Å", "Y": "4 Se at 2.89 Å and 2 Te at 3.01 Å [YSe₄Te₂ octahedron, angles 86 to 94°]", "Cu": "2 Se at 2.46 Å and 2 Te at 2.63 Å [CuSe₂Te₂ tetrahedron]", "Te": "2 Cu at 2.63 Å (106° apart), 2 Y at 3.01 Å and 2 Ba at 3.42 Å", "Se": "1 Cu at 2.46 Å, 2 Y at 2.89 Å and 3 Ba (2 at 3.29 and 1 at 4.08 Å)"}, "shortest_distances_of_other_pairs_Å": {"Y–Cu": 3.51}, "lowest_mixture_of_other_formulas": [{"formula": "BaYCuSe3", "space_group": "Cmcm", "share_of_atoms": 0.667, "formation_energy_eV_per_atom": -1.858, "structure_is_from": "the Materials Project"}, {"formula": "BaYCuTe3", "space_group": "Cmcm", "share_of_atoms": 0.333, "formation_energy_eV_per_atom": -1.482, "structure_is_from": "the Materials Project"}], "energy_above_that_mixture_meV_per_atom": 33}, "structure": {"cell": {"a": 4.211, "b": 14.361, "c": 11.127}, "sites": [["Ba", "4c", 0, 0.2317, 0.25], ["Y", "4a", 0, 0, 0], ["Cu", "4c", 0, 0.5294, 0.25], ["Te", "4c", 0, 0.9194, 0.25], ["Se", "8f", 0, 0.3729, 0.5679]], "relaxed_in": "r²SCAN+rVV10", "before_relaxation": {"source": "a calculated one from the Open Quantum Materials Database", "space_group": "Cmcm", "cell": {"a": 4.246, "b": 14.581, "c": 11.242}, "sites": [["Ba", "4c", 0, 0.2302, 0.25], ["Y", "4a", 0, 0, 0], ["Cu", "4c", 0, 0.5292, 0.25], ["Te", "4c", 0, 0.9186, 0.25], ["Se", "8f", 0, 0.3741, 0.5676]]}}, "notes_on_the_results": {"notes": ["In a separate calculation of its elastic constants at 0 K, a strain lowered the structure's energy, so it came out mechanically unstable. These values are for it undistorted.", "Through its 2 Te and 6 Se, Ba shares faces with 2 Ba, edges with 4 Ba, 6 Y and 3 Cu, and corners with 4 Y and 4 Cu. Through its 2 Te and 4 Se, Y shares edges with 6 Ba, 2 Y and 4 Cu, and corners with 4 Ba and 2 Y (Y–Te–Y 135°). Through its 2 Te and 2 Se, Cu shares edges with 3 Ba and 4 Y, and corners with 4 Ba and 2 Cu (Cu–Te–Cu 106°).", "The formation energy is relative to bcc Ba, hcp Y (ferromagnetic in r²SCAN+rVV10, unlike the real metal; the moments lower that metal by about 40 meV per Y atom), fcc Cu, trigonal Te and trigonal Se.", "No moments survive from a start with parallel spins.", "The band gap is indirect, from Γ to the zone-boundary point k = (0, 1, 0). The least direct gap lies at the zone-boundary point k = (0, 1, 0). Here k is in the reciprocal axes of the conventional cell."]}, "run_times": {"relaxation_and_ground_state": ["The learned potential PET-MAD, first guess at the structure, which DFT may not use (12 atoms): 13 s on 4 vCPUs (Intel Xeon).", "r²SCAN+rVV10 single point, 3 runs (12 atoms): from 14 s (24 k-points) to 22 s (24 k-points, spin-polarised) on 4 vCPUs (AMD EPYC), summing to 54 s.", "r²SCAN+rVV10 relaxation (12 atoms, 81 k-points, 5 steps): 11 s on 16 vCPUs (AMD EPYC).", "r²SCAN+rVV10 single point with band energies (12 atoms, 24 k-points, bands at 53 k-points): 10 s on 16 vCPUs (AMD EPYC).", "r²SCAN+rVV10 single point with band energies (12 atoms, 24 k-points, bands at 8 k-points): 16 s on 4 vCPUs (AMD EPYC).", "r²SCAN+rVV10+SOC single point with band energies (12 atoms, 24 k-points, bands at 9 k-points): 13 s on 16 vCPUs (AMD EPYC).", "Together these used 15 vCPU-minutes."]}}